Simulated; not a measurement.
{"what": "Decomposition of WOI3 in the gas", "formula": "WOI3", "about": "The first step by which one uncharged molecule falls into two, in the gas, which competes with atomic layer deposition. Routes of several steps, chains of radicals, reactions between molecules and those on surfaces weren't searched, and any of them can be far faster. The molecule is a precursor, a co-reactant or a possible by-product of a cycle that deposits a conductor, and may never have been made. Formulas show which atoms are joined, and no multiple bonds.", "method": {"program": "Our DFT code, in Gaussian basis sets, with all electrons and scalar relativity (X2C), but for the values that are marked as in plane waves.", "search": "The learned potential OrbMol-v2 searched each species' shapes, conformers and spins. It also ranked the breaking of every bond outside a ring, and the usual eliminations, in which an atom or group moves through a ring of up to six to another that then leaves. It sought the saddles of up to six with low products. DFT followed the loss of each ligand from a metal, and what the potential found likeliest of the rest. Retro-ene steps, those that break two bonds of a ring, and most within one alkyl group weren't searched.", "structures": "The lowest few forms of each low spin, and the saddles, were relaxed in PBE0-D3(BJ), which also gave the harmonic vibrations. That used x2c-TZVPPall on C and H, and the energies' basis on other atoms.", "energies": "Single points on those structures, each with a search for lower electronic states, in x2c-TZVPPall (quadruple zeta from K on) with added diffuse functions, and with no counterpoise correction. Open shells are unrestricted, and so is a singlet where that lowers it. Each species has the spin that is lowest in ωB97M-V, which is the main method, and a saddle has the molecule's. ωB97M(2) is a double hybrid, which can fail badly for a partly filled d shell.", "CCSD(T)": "On restricted Hartree–Fock orbitals, in x2c-TZVPPall, plus MP2's change on going to x2c-QZVPPall with added diffuse functions. Hf to Hg instead have cc-pwCVTZ-PP and cc-pwCVQZ-PP, with core potentials. The valence is correlated, with any shells just under it. It isn't extrapolated to a complete basis.", "ωB97M-V in PySCF": "A repeat in a second code, PySCF, on the same structures, in def2-TZVPPD, which has core potentials beyond Kr and otherwise no relativity.", "plane_waves": "Four functionals that are used on metals' surfaces are shown for comparison, and enter no rate. They are PAW single points on the same structures and spins, with 10 Å or more between periodic images, and cutoffs centred on 510 or 570 eV. RPBE has no dispersion, and optB88-vdW is close kin to rev-vdW-DF2, so their agreement shows little.", "thermal_terms": "An ideal gas of rigid rotors with unscaled harmonic vibrations, in one conformer. The entropy of modes under about 100 cm⁻¹ is damped by Grimme's formula. All the methods share these terms, and the spin–orbit shift.", "charges_and_bond_orders": "Intrinsic charges come from our DFT code's own form of intrinsic atomic orbitals, and bond orders are Wiberg–Mayer indices in similar orbitals.", "rates": "A channel with a saddle has transition-state theory's rate, with no tunnelling. One without is a rough ceiling, as no path was calculated: the equilibrium constant, times the rate at which its products would rejoin at every collision of hard spheres 5 Å across. That ceiling and kT/h cap every channel. A barrier to rejoining, a change of spin or the need to line up can make the real rate lower by powers of ten. Each is then slowed to 100 Pa of N2 by Lindemann and Hinshelwood's formula, with strong collisions and harmonic states. They're forward rates alone, and an error of 10 kJ/mol changes one 8-fold at 300 °C. The shared entropies' error can be tenfold too, and isn't in the spread."}, "check_against_measurements": "On 30 measured transition metals' bond enthalpies (nearly all to F, Cl or methyl, and none of them to Zr or Hf), ωB97M-V is off by a mean of 18 kJ/mol (4.8%), and passes the marks that were set beforehand. Those had too few cases like this molecule's fastest channel to check it. Against 5 measured rates of silanes' and aluminium alkyls' eliminations at high pressure, the rates were off by a mean factor of 18.1 in ωB97M-V, 19.8 in PBE0-D3(BJ) and 86.0 in r²SCAN-D4. As free-energy barriers, in ωB97M-V, 8 differences between them of over 0.2 eV (0.68 on average) were 29% off, and 100% had the right sign. So ωB97M-V missed our pass mark (tenfold, with differences under 50% off and 85% right in sign). No transition metal's rate was checked, nor the slowing at low pressure.", "searched": {"starts_of_the_molecule": 20, "channels_ranked_by_the_learned_potential": 3, "saddles_sought": 0, "saddles_that_it_found": 0}, "channels": [{"reaction": "WOI3 → WOI2 + I", "how": "a ligand leaves the metal", "products_less_the_molecule": {"enthalpy_at_298_K_kJ_per_mol": {"ωB97M-V": 217.6, "PBE0-D3(BJ)": 241.8, "r²SCAN-D4": 250.1, "ωB97M(2)": 250.0, "CCSD(T)": 240.9, "ωB97M-V in PySCF": 212.1}, "agreement": "They agree on its sign, and span 38 kJ/mol, or 17% of ωB97M-V's.", "the_same_in_plane_waves": {"rev-vdW-DF2": 260.8, "r²SCAN+rVV10": 254.4, "optB88-vdW": 258.8, "RPBE": 222.0}, "spin–orbit_shift_within_those_kJ_per_mol (self-consistent two-component PBE0's)": -32.4, "PBE0-D3(BJ)_entropy_at_298_K_and_1_bar_J_per_mol_K": 127}, "ceiling_on_the_forward_rate_at_300_°C": {"log10_per_s_in_100_Pa_of_N2": {"ωB97M-V": -5.1, "PBE0-D3(BJ)": -6.9, "r²SCAN-D4": -7.6, "ωB97M(2)": -7.6, "CCSD(T)": -6.9}, "in_ωB97M-V": {"at_high_pressure": {"log10_per_s": -3.5, "Arrhenius_energy_kJ_per_mol": 218, "log10_of_the_prefactor_per_s": 16.3}, "log10_of_the_share_of_10_Pa_of_this_reactant_that_this_step_alone_would_split_at_equilibrium": -4.5}}}, {"reaction": "WOI3 → WI3 + O", "how": "a ligand leaves the metal", "products_less_the_molecule": {"enthalpy_at_298_K_kJ_per_mol": {"ωB97M-V": 660.7, "PBE0-D3(BJ)": 661.4, "r²SCAN-D4": 699.5, "ωB97M(2)": 705.5, "CCSD(T)": 685.4, "ωB97M-V in PySCF": 653.7}, "agreement": "They agree on its sign, and span 52 kJ/mol, or 8% of ωB97M-V's.", "the_same_in_plane_waves": {"rev-vdW-DF2": 746.9, "r²SCAN+rVV10": 702.4, "optB88-vdW": 736.8, "RPBE": 691.2}, "spin–orbit_shift_within_those_kJ_per_mol (self-consistent two-component PBE0's)": -2.5, "PBE0-D3(BJ)_entropy_at_298_K_and_1_bar_J_per_mol_K": 128}, "ceiling_on_the_forward_rate_at_300_°C": {"log10_per_s_in_100_Pa_of_N2": {"ωB97M-V": -43.6, "PBE0-D3(BJ)": -43.6, "r²SCAN-D4": -47.1, "ωB97M(2)": -47.6, "CCSD(T)": -45.8}, "in_ωB97M-V": {"at_high_pressure": {"log10_per_s": -43.5, "Arrhenius_energy_kJ_per_mol": 659, "log10_of_the_prefactor_per_s": 16.5}, "log10_of_the_share_of_10_Pa_of_this_reactant_that_this_step_alone_would_split_at_equilibrium": -24.7}}}], "these_channels_together": {"conditions": "10 Pa of the vapour in 100 Pa of N2. In ωB97M-V at 300 °C the fastest is WOI3 → WOI2 + I, which has only a ceiling. It's for single molecules, with no oligomer counted.", "fastest_of_them_at_300_°C": "the same in every method", "log10_of_the_ceiling_on_the_forward_rate_per_s": {"100 °C": {"ωB97M-V": -14.7, "PBE0-D3(BJ)": -17.8, "r²SCAN-D4": -19.0, "ωB97M(2)": -18.9, "CCSD(T)": -17.7}, "200 °C": {"ωB97M-V": -8.7, "PBE0-D3(BJ)": -11.1, "r²SCAN-D4": -11.9, "ωB97M(2)": -11.9, "CCSD(T)": -11.0}, "300 °C": {"ωB97M-V": -5.1, "PBE0-D3(BJ)": -6.9, "r²SCAN-D4": -7.6, "ωB97M(2)": -7.6, "CCSD(T)": -6.9}, "400 °C": {"ωB97M-V": -2.5, "PBE0-D3(BJ)": -4.1, "r²SCAN-D4": -4.6, "ωB97M(2)": -4.6, "CCSD(T)": -4.0}}, "spread_across_methods_in_powers_of_ten": {"100 °C": 4.3, "200 °C": 3.2, "300 °C": 2.5, "400 °C": 2.1}, "°C_at_which_the_ceiling_on_the_forward_rate_reaches_0.01_per_s": {"ωB97M-V": 430, "PBE0-D3(BJ)": 505, "r²SCAN-D4": 530, "ωB97M(2)": 530, "CCSD(T)": 500}, "°C_at_which_WOI3 → WOI2 + I_alone_would_split_1%_of_10_Pa_of_its_reactant_at_equilibrium": {"ωB97M-V": 490, "PBE0-D3(BJ)": 575, "r²SCAN-D4": 605, "ωB97M(2)": 605, "CCSD(T)": 575}}, "species": [{"species": "WOI3", "spin_in_ωB97M-V": "doublet", "spins_relaxed_in_DFT": ["doublet"], "in_PBE0-D3(BJ)": {"ligands": [{"ligand": "I", "count": 3, "distances_Å": {"W–I": [2.599]}, "summed_bond_order": 1.04, "intrinsic_charge_e": -0.19}, {"ligand": "O", "count": 1, "distances_Å": {"W–O": [1.668]}, "summed_bond_order": 1.98, "intrinsic_charge_e": -0.46}], "centre's_charge_e": {"intrinsic": 1.06, "Bader": 1.86}, "dipole_moment_D": 1.51, "highest_filled_level_eV": -6.23, "orbital_gap_eV": 2.39, "zero_point_energy_kJ_per_mol": 13.0, "entropy_at_298_K_J_per_mol_K": 431, "atoms_Å": "W 0.000 0.000 0.000; I 0.043 2.220 1.351; I -2.503 -0.636 0.288; I 0.675 0.331 -2.481; O 0.896 -1.117 0.856"}}, {"species": "WOI2", "spin_in_ωB97M-V": "triplet", "spins_relaxed_in_DFT": ["singlet", "triplet"], "other_low_spins'_electronic_energies_over_it_kJ_per_mol": {"broken-symmetry singlet": {"ωB97M-V": 16.0, "PBE0-D3(BJ)": 22.2, "r²SCAN-D4": 9.3, "ωB97M(2)": 15.8}}, "in_PBE0-D3(BJ)": {"ligands": [{"ligand": "I", "count": 2, "distances_Å": {"W–I": [2.607]}, "summed_bond_order": 0.95, "intrinsic_charge_e": -0.3}, {"ligand": "O", "count": 1, "distances_Å": {"W–O": [1.667]}, "summed_bond_order": 2.05, "intrinsic_charge_e": -0.46}], "centre's_charge_e": {"intrinsic": 1.06, "Bader": 1.69}, "atoms_Å": "W 0.000 0.000 0.000; I 0.615 1.179 2.242; I -2.414 -0.163 -0.971; O 1.235 -0.701 -0.872"}}, {"species": "I", "spin_in_ωB97M-V": "doublet"}, {"species": "WI3", "spin_in_ωB97M-V": "quartet", "spins_relaxed_in_DFT": ["doublet", "quartet"], "other_low_spins'_electronic_energies_over_it_kJ_per_mol": {"broken-symmetry doublet": {"ωB97M-V": 58.3, "PBE0-D3(BJ)": 62.9, "r²SCAN-D4": 47.0, "ωB97M(2)": 59.2}}, "in_PBE0-D3(BJ)": {"ligands": [{"ligand": "I", "count": 3, "distances_Å": {"W–I": [2.576]}, "summed_bond_order": 1.07, "intrinsic_charge_e": -0.21}], "centre's_charge_e": {"intrinsic": 0.64, "Bader": 1.15}, "atoms_Å": "W 0.000 0.000 0.000; I 0.560 1.208 2.205; I -2.448 -0.193 -0.777; I 1.888 -1.016 -1.428"}}, {"species": "O", "spin_in_ωB97M-V": "triplet", "other_low_spins'_electronic_energies_over_it_kJ_per_mol": {"broken-symmetry singlet": {"ωB97M-V": 85.8, "PBE0-D3(BJ)": 72.3, "r²SCAN-D4": 61.5, "ωB97M(2)": 87.5}}}], "relaxed_again_in_plane_waves": {"method": "From the same search, relaxed in rev-vdW-DF2 with the spin held, and with vibrations by finite differences. Its entropy is harmonic, at 1 bar, with softer modes raised to 50 cm⁻¹.", "species": [{"species": "WOI3", "in_rev-vdW-DF2": {"spin": "doublet", "entropy_at_298_K_J_per_mol_K": 441, "wavenumbers_cm⁻¹_(imaginary_as_negative)": "21 48 68 121 170 185 208 246 1000"}}]}, "run_times": ["search over shapes, conformers and spins, with the learned potential OrbMol-v2, 3 runs (4 to 5 atoms): 23 to 28 s each on 4 vCPUs (AMD EPYC).", "rev-vdW-DF2 relaxations and vibrations in plane waves, in our DFT code (5 atoms): 2,207 s on 8 vCPUs (AMD EPYC).", "single points in four functionals in plane waves, in our DFT code, 6 runs (1 to 5 atoms): 57 to 297 s each on 8 vCPUs (AMD EPYC).", "PBE0-D3(BJ) relaxations and vibrations, in our DFT code, 2 runs (4 to 5 atoms): 2,682 to 4,660 s each on 8 vCPUs (AMD EPYC).", "single points in four functionals, with PBE0's charges and bond orders, in our DFT code, 3 runs (4 to 5 atoms): 168 to 319 s each on 8 vCPUs (AMD EPYC).", "survey of the ways to fall apart, with the learned potential OrbMol-v2 (5 atoms): 28 s on 4 vCPUs (AMD EPYC).", "PBE0 single points without and with spin–orbit coupling, in our DFT code, 5 runs (1 to 5 atoms): 5 to 111 s each on 4 vCPUs (AMD EPYC).", "CCSD(T) in a triple-zeta basis, and MP2 in a quadruple-zeta one, in our DFT code, 3 runs (4 to 5 atoms): 215 to 1,101 s each on 16 vCPUs (AMD EPYC).", "PBE0-D3(BJ) relaxations and vibrations, in our DFT code, 3 runs (1 to 4 atoms): 7 to 7,709 s each on 4 vCPUs (AMD EPYC).", "single points in four functionals, with PBE0's charges and bond orders, in our DFT code, 5 runs (1 to 4 atoms): 4 to 351 s each on 4 vCPUs (AMD EPYC).", "CCSD(T) in a triple-zeta basis, and MP2 in a quadruple-zeta one, in our DFT code, 2 runs (1 atoms): 3 to 5 s each on 4 vCPUs (AMD EPYC)."]}